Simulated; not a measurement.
{"formula": "BaSr2(AsO4)2", "space_group": "R-3m", "property": "spin–orbit splittings at the band edges", "method": {"name": "r²SCAN with spin–orbit coupling", "program": "dft", "known_error": "In our tests on 11 semiconductors with no atom heavier than tellurium, r²SCAN's split-off energies were typically 5% under the measured ones (in Carrier and Wei, arXiv:cond-mat/0403409), while its gaps are usually too narrow, and its spin splittings have had only one test against measurement (Sakano et al., arXiv:1205.3005)."}, "notes": ["The bands, and so the gap, were made self-consistent with spin–orbit coupling, with no atom moved.", "The crystal has an inversion, which with time reversal keeps every level twofold, so no band's spins are split.", "Coordinates of k are in the reciprocal axes of the conventional cell.", "The remaining notes are on the crystal's structure and ground state.", "The gap in r²SCAN is typically 20 to 30% too narrow, by our tests."], "values": {"r²SCAN_gap_without_the_coupling_eV": 4.98, "r²SCAN_gap_with_the_coupling_eV": 4.97, "valence_top_at": "zone-boundary point k = (0, 0, 1.5)", "conduction_bottom_at": "Γ", "valence_spin_splitting_meV": 0, "valence_spin_splitting_coefficient_α_eV_Å": 0, "conduction_spin_splitting_meV": 0, "conduction_spin_splitting_coefficient_α_eV_Å": 0}, "structure": {"cell": {"a": 5.638, "c": 20.449}, "sites": [["Ba", "3a", 0, 0, 0], ["Sr", "6c", 0, 0, 0.2048], ["As", "6c", 0, 0, 0.4092], ["O", "6c", 0, 0, 0.3265], ["O", "18h", 0.1629, 0.8371, 0.5625]], "relaxed_in": "r²SCAN", "starting_structure": "a calculated one, made by putting other elements into a structure from the Materials Project or the Crystallography Open Database and relaxing it with the learned potential PET-OMat"}, "ground_state": {"method": "r²SCAN", "program": "dft", "energy_above_hull_meV_per_atom": 10, "magnetic_order": "none"}, "notes_on_the_results": {"notes": ["Without the coupling, neither edge is a threefold level that lies clear of the other bands, so no split-off energy is given."]}, "run_times": {"this_property": ["r²SCAN+SOC single point with band energies (13 atoms, 4×4×4 k-mesh, with a search for the band edges over many further k-points): 10 s on 16 vCPUs (AMD EPYC)."]}}